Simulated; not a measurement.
{"formula": "CaLa2Se4", "space_group": "Cmcm", "property": "orbital make-up of the electronic states", "method": {"name": "r²SCAN+rVV10, with Löwdin's projections of the states", "program": "our DFT code", "known_error": "In our tests on 61 crystals, our DFT code and VASP agreed within 0.05 eV on a centre and 1 point on a share nine times in ten, but another choice of orbitals often changes a share by 10 to 60% of itself, and typically moves a centre by 0.1 eV, or by 0.3 for an early metal's d and 0.7 for a metal's p."}, "notes": ["Our DFT code projects the states on free atoms' orbitals, made orthogonal by Löwdin's method, and our own script averages over energy, so counts and shares are approximate.", "A shell's centre is the mean energy of the middle 80% of its filled states, over all its element's atoms, and its marks are the means around their 10% and 90% points. Its count includes its share of the bonds, so a formally empty shell has one too.", "Energies are from the valence-band top, and states are counted down to −12 eV, or −17 for La 5d and Se 4p. A shell may have gaps between its marks, so its centre is a mean and needn't be a level. Weight in a distant band can pull a mark far out, and the centre too.", "The shares of the highest filled and the lowest empty state are means over any states that are degenerate with them. Those within 0.3 eV can differ, since a flatter band nearby can outweigh that state.", "The rest of the states lies in shells that aren't named, such as most elements' outer s, or in no orbital, as between the atoms. Most metals' empty p shells aren't projected on, so their neighbours' counts and shares take in part of that weight.", "The empty d shell of Ca is projected on for the shares, and not for the counts.", "The d shells of Ca and La are wide enough to take in part of the neighbours' states, so their weight in the filled states can be too high.", "The f shell of La is empty in the free atom, so its count is mixed in from other states, and its weight in the filled states depends much on the projection.", "r²SCAN puts the empty f levels of La too low, so their share of the lowest empty states can be too high.", "These states are calculated without spin–orbit coupling, which would split Se 4p.", "The remaining notes are on the crystal's structure and ground state.", "The gap in r²SCAN+rVV10 is typically 20 to 30% too narrow, by our tests."], "caution": "The crystal's structure or ground state is in some doubt; see the notes after the results.", "structure": {"cell": {"a": 4.211, "b": 14.071, "c": 14.222}, "sites": [["Ca", "4c", 0, 0.1158, 0.25], ["La", "8f", 0, 0.3663, 0.0742], ["Se", "4a", 0, 0, 0], ["Se", "4c", 0, 0.4736, 0.25], ["Se", "8f", 0, 0.2759, 0.6218]], "relaxed_in": "r²SCAN+rVV10", "starting_structure": "a calculated one from the Alexandria database"}, "values": {"filled_shells": {"La 5d": {"electrons_per_atom": 1.8, "centre_eV": null, "lower_mark_eV": null, "upper_mark_eV": -0.9}, "La 4f": {"electrons_per_atom": 0.2, "centre_eV": -1.01, "lower_mark_eV": -3.7, "upper_mark_eV": -0.3}, "Se 4p": {"electrons_per_atom": 4.9, "centre_eV": -1.5, "lower_mark_eV": -2.7, "upper_mark_eV": -0.5}}, "shares_within_0.3_eV_of_the_valence_band_top_percent": {"Se 4p": 87, "La 4f": 6, "La 5d": 4, "Ca 3d": 1, "the rest": 2}, "shares_within_0.3_eV_of_the_conduction_band_bottom_percent": {"La 5d": 78, "Se 4p": 8, "La 4f": 6, "Ca 3d": 4, "the rest": 4}, "shares_of_the_highest_filled_state_percent": {"Se 4p": 87, "La 4f": 9, "Ca 3d": 1, "La 5d": 1, "the rest": 2}, "shares_of_the_lowest_empty_state_percent": {"La 5d": 78, "Se 4p": 8, "Ca 3d": 7, "La 4f": 3, "the rest": 4}}, "ground_state": {"method": "r²SCAN+rVV10", "program": "our DFT code", "energy_above_hull_meV_per_atom": 113, "magnetic_order": "none"}, "notes_on_the_results": {"notes": ["Part of La 5d lies far down, among the s bands, which pull its lower mark down to −10.8 eV, and can pull its centre too, which comes out at −2.70 eV, so neither is given as a value.", "The remaining notes are on the crystal's structure and ground state.", "Another structure of this formula, one built by analogy with a form of SrLa₂Se₄, in space group I-42d, lies 108 meV per atom below the crystal."]}, "run_times": {"this_property": ["Our DFT code, r²SCAN+rVV10 single point with density of states, 2 runs (14 atoms, 108 k-points, 784-point k-mesh for the density of states): 68 to 77 s each on 16 vCPUs (Intel Xeon).", "Of these, the runs added for the analysis of the shells (methods run: r²SCAN+rVV10) used 21 vCPU-minutes.", "Of these, the runs added for the analysis of the band edges (methods run: r²SCAN+rVV10) used 18 vCPU-minutes.", "A calculation may also rest on runs that weren't added for it."]}}